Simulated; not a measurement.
{"formula": "KCdGeAs2", "space_group": "P-1", "property": "surface energy and band edges", "of": {"face": "(1 0 0)", "termination": "K, with K at 0.12 Å and 2 As at 1.57 Å beneath it as cut"}, "method": {"name": "r²SCAN+rVV10 on a slab, with HSE06 for the band edges that are marked so", "program": "dft", "known_error": "In our tests on ten faces, ionisation energies were on average 0.4 eV off in HSE06 and 0.8 in r²SCAN, and up to 1.1 and 1.7 too low (MgO), and seven faces' affinities 0.3 and 0.4 eV off on average, and up to 0.9 and 1.2; the surface energy is untested."}, "notes": ["The cut breaks 17.4 K–As (3.31 to 3.62 Å) bonds per nm², for the two new faces together.", "The slab is bare and stoichiometric. A learned potential (PET-OMat) chose its cut and starting positions, from which r²SCAN+rVV10 relaxed it, with its middle held. A reconstruction may have been missed."], "caution": "The crystal's structure or ground state is in some doubt; see the notes after the results.", "values": {"surface_energy_J_per_m2": 0.37, "ionisation_energy_eV": 2.76, "electron_affinity_eV": 1.73, "ionisation_energy_hse06_eV": 2.91, "electron_affinity_hse06_eV": 1.59, "gap_at_face_eV": 1.03, "tensile_surface_stress_averaged_over_directions_N_per_m": -0.1, "outer_atoms_move_out_from_slab_middle_A": {"K": -0.48}}, "structure": {"cell": {"a": 7.96, "b": 8.376, "c": 8.704, "alpha": 71.16, "beta": 75.23, "gamma": 73.76}, "sites": [["K", "2i", 0.0442, 0.2299, 0.1777], ["K", "2i", 0.0601, 0.1942, 0.6899], ["Cd", "2i", 0.4749, 0.8286, 0.6664], ["Cd", "2i", 0.4934, 0.8987, 0.1855], ["Ge", "2i", 0.3397, 0.5515, 0.5268], ["Ge", "2i", 0.4537, 0.5857, 0.0995], ["As", "2i", 0.2494, 0.4444, 0.3333], ["As", "2i", 0.2577, 0.8704, 0.465], ["As", "2i", 0.2704, 0.4088, 0.8206], ["As", "2i", 0.291, 0.8725, 0.9666]], "relaxed_in": "r²SCAN+rVV10", "starting_structure": "a measured one from the Crystallography Open Database", "slab": {"atoms": 60, "thickness_A": 22.5, "surface_cell": {"a": 8.38, "b": 8.7, "gamma": 71.2}}}, "ground_state": {"method": "r²SCAN+rVV10", "program": "dft", "energy_above_hull_meV_per_atom": 0, "magnetic_order": "none"}, "notes_on_the_results": {"notes": ["The remaining notes are on the crystal's structure and ground state.", "At its size, the gap in r²SCAN+rVV10 is typically 20 to 40% too narrow, by our tests, and can be under half the real one."]}, "run_times": {"this_property": ["The learned potential PET-OMat, first guess at the structure, which DFT may not use (20 atoms): 11 s on 4 vCPUs (AMD EPYC).", "The learned potential PET-OMat, screening and relaxations of candidate slabs, 3 runs (at most 128 atoms): from 87 s (1 face) to 8.5 min (14 faces) on 16 vCPUs (AMD EPYC), summing to 11 min.", "r²SCAN+rVV10 relaxation in a fixed cell, 2 runs (40 atoms, 4 k-points, cell with vacuum, 6 steps): 1.8 to 2.6 min each on 4 vCPUs (Intel Xeon).", "r²SCAN+rVV10 relaxation in a fixed cell (40 atoms, 6 k-points, cell with vacuum, 6 steps): 38 s on 16 vCPUs (AMD EPYC).", "r²SCAN+rVV10 single point, 3 runs: from 15 s (20 atoms, 36 k-points) to 34 s (40 atoms, 9 k-points, cell with vacuum) on 16 vCPUs, summing to 75 s.", "r²SCAN+rVV10 single point, 2 runs (20 atoms, 36 k-points): 42 to 68 s each on 4 vCPUs (Intel Xeon).", "r²SCAN+rVV10 single point (40 atoms, 9 k-points, cell with vacuum): 3 s on one H100 GPU.", "r²SCAN+rVV10 relaxation in a fixed cell, 3 runs (60 atoms, cell with vacuum): from 27 s (4 k-points, 2 steps) to 59 s (6 k-points, 5 steps) on 16 vCPUs, summing to 2.2 min.", "r²SCAN+rVV10 single point, 6 runs (cell with vacuum): from 13 s (40 atoms, 4 k-points) to 54 s (60 atoms, 9 k-points) on 16 vCPUs, summing to 2.9 min.", "r²SCAN+rVV10 single point with band energies, 5 runs: from 5 s (20 atoms, 18 k-points, bands at 1 k-point) to 2.3 min (60 atoms, 9 k-points, bands at 20 k-points, cell with vacuum) on 16 vCPUs, summing to 6.0 min.", "HSE06 single point with band energies (20 atoms, 24 k-points, bands at 4 k-points): 45 s on 32 vCPUs (AMD EPYC).", "HSE06 single point, 3 runs (40 atoms, 4 k-points, cell with vacuum): 73 to 82 s each on 16 vCPUs (AMD EPYC), summing to 3.9 min.", "Together these used 8.4 vCPU-hours and 3 s of an H100.", "These runs were for 3 cuts of its faces together."]}}